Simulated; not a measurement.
{"series": "Rh(acac)(CO)* (acac is acetylacetonate, C5H7O2), on the clean faces of conductors", "what_changes": "the face", "about": "These values are gathered from the members' own records, and the series may have further members that aren't given here. A pair of members is compared in the methods that have both. The methods disagree on it if two put it in opposite orders, each by more than any stated margin, and it's otherwise too close to tell if one is within that margin. Signs are counted likewise. A percentage is null where the mean size is within the margin. Agreement between methods doesn't show that they're right.", "quantities": [{"quantity": "the energy of Rh(solid) + 6 CH4(g) + 3 H2O(g) → Rh(acac)(CO)* + 11.5 H2(g), in eV", "methods_and_checks": ["Plane-wave PAW DFT. rev-vdW-DF2 made the structures and vibrations, from starts that learned potentials proposed, and r²SCAN+rVV10, optB88-vdW and RPBE are single points on those structures. optB88-vdW is close kin to rev-vdW-DF2, so their agreement shows little, and RPBE has no dispersion, so it binds large fragments too weakly. A star marks what is adsorbed. Each fragment is alone in its cell on a clean face, where a film that grows is crowded and rough. Energies are electronic, with no zero-point energy unless they say so. Against 9 binding energies of H, O and small molecules on Ru, Rh and Ir, derived from measurements, the mean absolute error was 0.33 eV (29% of the mean size) in rev-vdW-DF2, 0.49 (43%) in r²SCAN+rVV10, 0.33 (29%) in optB88-vdW and 0.29 (25%) in RPBE. In rev-vdW-DF2, all of them were too strong. RPBE's error is mostly that of NH₃ and two alkanes, which it binds too weakly or not at all. In rev-vdW-DF2, 7 differences between them of over 0.2 eV (0.61 on average) were 25% off, and 100% had the right sign. So rev-vdW-DF2 missed our pass mark (0.2 eV and 25%, with differences under 50% off and 85% right in sign). Trends between faces are barely tested. No measured case had a halogen, a precursor or a large ligand, or was on Mo or a compound. In all 26 whole reactions that were checked against tabulated enthalpies (of metal halides, carbonyls and RuO₄), all four methods put the way from the gaseous precursor to the film too far uphill, by a mean 1.6 to 1.9 eV a molecule (47% to 57% of the mean size). Their spread doesn't show this error, and how it's shared among the steps is unknown."], "members": [{"member": "MnP-type RhSi(011)", "rev-vdW-DF2": 4.73, "r²SCAN+rVV10": 5.34, "optB88-vdW": 4.42, "RPBE": 7.16}, {"member": "Rh(100)", "rev-vdW-DF2": 4.93, "r²SCAN+rVV10": 5.3, "optB88-vdW": 4.7, "RPBE": 7.82}, {"member": "Rh(111)", "rev-vdW-DF2": 5.69, "r²SCAN+rVV10": 6.16, "optB88-vdW": 5.37, "RPBE": 8.43}, {"member": "Rh(211)", "rev-vdW-DF2": 4.77, "r²SCAN+rVV10": 5.25, "optB88-vdW": 4.51, "RPBE": 7.38}, {"member": "RhAl(110)", "rev-vdW-DF2": 5.46, "r²SCAN+rVV10": 6.07, "optB88-vdW": 5.14, "RPBE": 7.84}], "agreement": {"margin": 0.05, "all methods but RPBE": {"on_each_member's_sign": {"agree": 5, "disagree": 0}, "on_each_pair's_order": {"agree": 7, "disagree": 1, "too_close_to_tell": 2}}, "all methods": {"on_each_member's_sign": {"agree": 5, "disagree": 0}, "on_each_pair's_order": {"agree": 6, "disagree": 1, "too_close_to_tell": 3}}, "r²SCAN+rVV10 against rev-vdW-DF2": {"on_each_member's_sign": {"agree": 5, "disagree": 0}, "on_each_pair's_order": {"agree": 7, "disagree": 0, "too_close_to_tell": 3}, "mean_difference": 0.508, "mean_absolute_difference_as_percent_of_the_mean_size": 9.9, "mean_absolute_difference_in_changes_between_members_as_percent_of_their_mean_size": 23.8}, "optB88-vdW against rev-vdW-DF2": {"on_each_member's_sign": {"agree": 5, "disagree": 0}, "on_each_pair's_order": {"agree": 9, "disagree": 0, "too_close_to_tell": 1}, "mean_difference": -0.288, "mean_absolute_difference_as_percent_of_the_mean_size": 5.6, "mean_absolute_difference_in_changes_between_members_as_percent_of_their_mean_size": 9.2}, "RPBE against rev-vdW-DF2": {"on_each_member's_sign": {"agree": 5, "disagree": 0}, "on_each_pair's_order": {"agree": 8, "disagree": 0, "too_close_to_tell": 2}, "mean_difference": 2.61, "mean_absolute_difference_as_percent_of_the_mean_size": 51.0, "mean_absolute_difference_in_changes_between_members_as_percent_of_their_mean_size": 51.0}}}]}